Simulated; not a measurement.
{"formula": "AgZnGaTe3", "space_group": "Cm", "property": "point defect", "of": {"defect": "Ho on Ag's site"}, "method": {"name": "HSE06 supercell at one k-point, with the atoms held where r²SCAN+rVV10 left them after a search in PBEsol, and corrected for its size, with the 4f electrons of Ho held in the core, as many as Ho³⁺ has", "program": "VASP 6.6.1, with our DFT code for the band gap and the permittivities, and pydefect 0.10.1 for the correction", "known_error": "This sort of defect wasn't checked systematically, but donors' levels deeper than 0.1 eV were 0.3 eV from measured ones on average, and anion vacancies' 0.5 eV; any level at which the 4f shell of Ho gains or loses an electron is missing, and so is any charge that needs one."}, "notes": ["Charges from +2 to 0 were calculated, in a supercell of 48 atoms whose images lie 10.7 Å apart. There, at one mean-value k-point, away from Γ, VASP relaxed eleven defect structures with PBEsol, and then, with r²SCAN+rVV10, the best at each charge that the defect held. A relaxation stops, often at its first step in the second functional, once it is predicted to gain under 4 meV more in the first or 8 meV in the second, and that gain is counted. One that runs out of steps may have up to 50 meV left. The size correction (after Kumagai and Oba) uses a static permittivity of 10.5 to 11.2 by axis, from our DFT code's perturbation theory with r²SCAN. That functional gives this crystal a direct gap of only 0.53 eV, so the permittivity is a rough one, from a coarse k-mesh that avoids the points of high symmetry.", "Only the nearest neighbours are listed, so longer bonds may be left out.", "The remaining notes are on the crystal's structure and ground state.", "r²SCAN+rVV10 puts Cu's and Ag's filled d levels too high, so such a compound's gap is typically 0.6 to 1.1 eV too narrow, and can close.", "With spin–orbit coupling a gap in r²SCAN+rVV10 is usually too narrow, so it needn't be nearer the real one than the gap without."], "caution": "Some of these results are doubtful; see the notes after them.", "values": {"host_band_gap_eV": 0.98, "stable_charges": [2, 0], "further_charges_may_be_stable": true, "transition_levels": [{"charges": "+2/0", "above_valence_band_eV": 0.8, "below_conduction_band_eV": 0.18}]}, "structure": {"cell": {"a": 14.475, "b": 4.325, "c": 6.264, "beta": 115.54}, "sites": [["Ag", "2a", 0, 0, 0], ["Zn", "2a", 0.3327, 0, 0.3272], ["Ga", "2a", 0.6645, 0, 0.6748], ["Te", "2a", 0.1719, 0, 0.4286], ["Te", "2a", 0.4971, 0, 0.7254], ["Te", "2a", 0.8269, 0, 0.0819]], "relaxed_in": "r²SCAN+rVV10", "starting_structure": "a calculated one, made by putting other elements into a structure from the Materials Project or the Crystallography Open Database and relaxing it with the learned potential PET-OMat"}, "ground_state": {"method": "r²SCAN+rVV10", "program": "our DFT code", "energy_above_hull_meV_per_atom": 17, "magnetic_order": "none"}, "notes_on_the_results": {"notes": ["VASP then ran HSE06 on three of the defect's structures and on the perfect cell, with the atoms held. Those are the states that were stable in r²SCAN or might become so, and the hybrid hasn't tested any other charge. The valence-band top is the perfect cell's highest level, moved by r²SCAN's step from its k-point to the true top, and the gap of 1.0 eV is HSE06's by our DFT code. These values leave out spin–orbit coupling, which narrows the ground state's gap by 0.11 eV.", "As the Fermi level rises through the gap, the defect's charge goes from +2 to 0. (+2/0) lies 0.80 eV above the valence-band top and 0.18 eV below the conduction-band bottom. It takes more than one electron at once (negative U), and there the charge +1 lies 0.15 eV higher. No negative state was found to be stable in the gap.", "Counting from the valence-band top, the study from r²SCAN+rVV10's energies, in the same gap, has (+2/0) at 0.72 eV.", "At a charge of +2, it has 4 Te at 2.87 to 2.96 Å, where Ag had 4 Te at 2.76 Å. At a charge of 0, it has 5 Te at 2.86 to 3.21 Å and 1 Ag at 3.46 Å, where Ag had 4 Te at 2.76 Å, and lies 0.9 Å off the site, and one Te atom has moved 1.2 Å towards the defect's site.", "The 4f electrons of Ho are held in the core, so any band edge, level or trapping that they would bring is left out. No run was made at a negative charge, since the search stops where PBEsol shows no level of the defect's own for more electrons, so such a state isn't ruled out."]}, "run_times": {"this_property": ["Our DFT code, r²SCAN single point, 2 runs (6 atoms): 7 s (48 k-points) and 25 s (192 k-points) on 4 vCPUs (Intel Xeon).", "Our DFT code, r²SCAN single point with band energies, 3 runs (6 atoms, 135 k-points): from 12 s (bands at 4 k-points) to 43 s (bands at 204 k-points) on 4 vCPUs (Intel Xeon 6975P-C), summing to 71 s.", "Our DFT code, HSE06 single point with band energies (6 atoms, 100 k-points, bands at 3 k-points): 87 s on 16 vCPUs (AMD EPYC).", "Our DFT code, HSE06 single point (6 atoms, 100 k-points): 37 s on 16 vCPUs (AMD EPYC 9R45).", "Our DFT code, r²SCAN DFPT permittivity and Born charges with their ground state (6 atoms, 48 k-points): 2.8 min on 4 vCPUs (AMD EPYC 9R45).", "Our DFT code, r²SCAN DFPT Γ-point phonons with their ground state (6 atoms, 48 k-points): 9.1 min on 4 vCPUs (AMD EPYC 9R45).", "pydefect, finite-size charge corrections, 18 runs: 2 to 4 s each on 4 vCPUs (AMD EPYC), summing to 39 s.", "Its runs, timed or not, include those on the perfect crystal, and the semilocal search for the defect's structures."]}}